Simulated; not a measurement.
{"formula": "Mn2Ni3Zn", "space_group": "P4/mmm", "property": "orbital make-up of the electronic states", "method": {"name": "r²SCAN, with Löwdin's projections of the states", "program": "our DFT code", "known_error": "In our tests on 61 crystals, our DFT code and VASP agreed within 0.05 eV on a centre and 1 point on a share nine times in ten, but another choice of orbitals often changes a share by 10 to 60% of itself, and typically moves a centre by 0.1 eV, or by 0.3 for an early metal's d and 0.7 for a metal's p."}, "notes": ["Our DFT code projects the states on free atoms' orbitals, made orthogonal by Löwdin's method, and our own script averages over energy, so counts and shares are approximate.", "A shell's centre is the mean energy of the middle 80% of its filled states, over all its element's atoms, and its marks are the means around their 10% and 90% points. Its count includes its share of the bonds, so a formally empty shell has one too.", "In our tests against measurement (in arXiv:1505.05245 and arXiv:2007.11150), r²SCAN put the d states of Zn and Cd 1.6 to 3.2 eV too high.", "Energies are from the Fermi level, and states are counted down to −12 eV, or −17 for Zn 3d. A shell may have gaps between its marks, so its centre is a mean and needn't be a level. Weight in a distant band can pull a mark far out, and the centre too.", "Densities of states are of both spins, and are converged to about 5%, except beside narrow peaks and in dips. Those at the Fermi level are averaged over about 0.1 eV, so beside a steep edge they take in its tail.", "The rest of the states lies in shells that aren't named, such as most elements' outer s, or in no orbital, as between the atoms. Most metals' empty p shells aren't projected on, so their neighbours' counts and shares take in part of that weight.", "The remaining notes are on the crystal's structure and ground state.", "r²SCAN can give a metal moments that are too large, or that the real one lacks, and can choose the wrong order.", "r²SCAN's large moments on Mn made several metals' volumes over 5% too large in our tests."], "values": {"filled_shells": {"Mn 3d": {"electrons_per_atom": 5.7, "centre_eV": -2.96, "lower_mark_eV": -4.8, "upper_mark_eV": -1.4}, "Ni 3d": {"electrons_per_atom": 8.9, "centre_eV": -2.57, "lower_mark_eV": -4.3, "upper_mark_eV": -1.4}, "Zn 3d": {"electrons_per_atom": 10.0, "centre_eV": -7.55, "lower_mark_eV": -7.9, "upper_mark_eV": -6.9}}, "states_at_the_fermi_level_per_eV_per_atom": 0.34, "mean_states_per_eV_per_atom_in_ranges_from_the_fermi_level": {"−1.5 to 0 eV": 0.58, "−0.3 to 0 eV": 0.27, "0 to 0.3 eV": 0.54, "0 to 1.5 eV": 0.62}, "shares_at_the_fermi_level_percent": {"Ni 3d": 53, "Mn 3d": 14, "the rest": 33}, "states_at_the_fermi_level_per_eV_per_atom_of_its_element": {"Mn 3d": 0.14, "Ni 3d": 0.36, "Zn 3d": 0.007}}, "structure": {"cell": {"a": 2.915, "c": 8.559}, "sites": [["Mn", "2g", 0, 0, 0.1708], ["Ni", "1c", 0.5, 0.5, 0], ["Ni", "2h", 0.5, 0.5, 0.3364], ["Zn", "1b", 0, 0, 0.5]], "relaxed_in": "r²SCAN", "starting_structure": "a calculated one from the Alexandria database"}, "ground_state": {"method": "r²SCAN", "program": "our DFT code", "energy_above_hull_meV_per_atom": 10, "magnetic_order": "ferromagnetic"}, "notes_on_the_results": {"notes": ["Within 1.5 eV of the Fermi level the density of states, per eV and atom and averaged over about 0.1 eV, is highest (2.09) at the lower end of that range. Within 1.5 eV of the Fermi level it is lowest (0.23) at −0.35 eV."]}, "run_times": {"this_property": ["Our DFT code, r²SCAN single point with density of states (6 atoms, 576 k-points, 3,872-point k-mesh for the density of states, spin-polarised): 38 s on 16 vCPUs (Intel Xeon)."]}}